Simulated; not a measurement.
{"formula": "Tl2CuNbS4", "space_group": "Fddd", "property": "band gap", "method": {"name": "HSE06, without phonons or spin–orbit coupling, but for the values that name the coupling", "program": "dft", "known_error": "In our tests on nine compounds of Cu with an early transition metal, HSE06 was usually too wide, by 0.3 eV on average, and in two such oxides of Ag it was within 0.25."}, "notes": ["HSE06's band edges were sought on its k-mesh, at points where the ground state's bands lie at or near their edges, and where its own levels pointed to a narrower gap. So a place that symmetry doesn't fix is usually taken from those bands, and is only rough.", "The change that spin–orbit coupling makes to the gap is from HSE06 made self-consistent with it.", "Coordinates of k are in the reciprocal axes of the conventional cell."], "structure": {"origin_choice": 2, "cell": {"a": 5.549, "b": 12.903, "c": 22.633}, "sites": [["Tl", "16g", 0.125, 0.125, 0.447], ["Cu", "8a", 0.125, 0.125, 0.125], ["Nb", "8b", 0.125, 0.125, 0.625], ["S", "32h", 0.1191, 0.274, 0.9324]], "relaxed_in": "r²SCAN+rVV10", "starting_structure": "a calculated one, made by putting other elements into a structure from the Materials Project or the Crystallography Open Database and relaxing it with the learned potential PET-OMat"}, "values": {"band_gap_eV": 2.38, "gap_type": "indirect", "valence_top_at": "near k = (0.26, 1, 1)", "conduction_bottom_at": "near k = (0.11, 0, 0)", "least_direct_gap_eV": 2.57, "least_direct_gap_at": "near k = (0.17, 0, 0)", "band_gap_with_spin_orbit_eV": 2.29, "least_direct_gap_with_spin_orbit_eV": 2.49}, "ground_state": {"method": "r²SCAN+rVV10", "program": "dft", "energy_above_hull_meV_per_atom": 7, "band_gap_eV": 1.75, "band_gap_with_spin_orbit_eV": 1.68, "magnetic_order": "none"}, "run_times": {"this_property": ["HSE06 single point with band energies (16 atoms, 30 k-points, bands at 7 k-points): 36 s on 16 vCPUs (AMD EPYC).", "HSE06 single point with band energies (16 atoms, 12 k-points, bands at 4 k-points): 26 s on 16 vCPUs (Intel Xeon).", "HSE06+SOC single point with band energies (16 atoms, 12 k-points, bands at 4 k-points): 2.4 min on 32 vCPUs (Intel Xeon).", "Together these used 92 vCPU-minutes."]}}